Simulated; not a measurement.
{"formula": "CuCo3Pd2Se8", "space_group": "R3m", "property": "band gap", "method": {"name": "HSE06, without phonons or spin–orbit coupling", "program": "dft", "known_error": "In our tests HSE06 closed several narrow gaps, of up to 0.3 eV, and an optical one of 0.75 eV. A zero can also be false where the real crystal has a lower symmetry."}, "notes": ["The calculation keeps the crystal's symmetry, so it could miss a gap that needs orbitals or charges to order, or atoms to pair."], "structure": {"cell": {"a": 7.071, "c": 18.009}, "sites": [["Cu", "3a", 0, 0, 0], ["Co", "9b", 0.1664, 0.8336, 0.2052], ["Pd", "3a", 0, 0, 0.3716], ["Pd", "3a", 0, 0, 0.7437], ["Se", "3a", 0, 0, 0.1339], ["Se", "3a", 0, 0, 0.6072], ["Se", "9b", 0.1516, 0.8484, 0.4649], ["Se", "9b", 0.1788, 0.8212, 0.9462]], "relaxed_in": "r²SCAN", "starting_structure": "a calculated one from the Alexandria database"}, "values": {"band_gap_eV": 0.0}, "ground_state": {"method": "r²SCAN", "program": "dft", "energy_above_hull_meV_per_atom": 16, "band_gap_eV": 0.0, "magnetic_order": "none"}, "run_times": {"this_property": ["HSE06 single point with band energies (14 atoms, 4×4×4 k-mesh, bands at 4 k-points): 1.7 min on 16 vCPUs (Intel Xeon).", "HSE06 single point (14 atoms, 4×4×4 k-mesh): 28 s on 16 vCPUs (AMD EPYC).", "Together these used 35 vCPU-minutes."]}}